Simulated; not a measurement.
{"formula": "LaRh2Ir", "space_group": "R-3m", "property": "optical response and colour of a metal", "method": {"name": "r²SCAN", "program": "dft", "known_error": "In our tests on 21 metals, its reflectance near 633 nm missed the measured one by 4 percentage points in the median, but by 19 to 28 in copper, TiN and AuAl₂, and in an earlier test by 38 in VN."}, "notes": ["The spectrum is that of independent particles, without local fields or spin–orbit coupling. The free electrons' damping isn't calculated, but taken as 0.1 eV. The transitions between bands are smeared by 0.1 eV, and their lifetimes, which would smooth peaks and dips, are left out.", "A reflectance is a flat surface's at normal incidence, and the colour is that of its mirror reflection in daylight. They and ε are means over polarisations. The film is free-standing and has that mean ε, and the sunlight is AM1.5G. The sphere is far smaller than the wavelength, and a value for a range is a mean over photon energy.", "r²SCAN misplaces the f levels of La, so the transitions from or to them are unreliable.", "The lowest plasmon is taken as the first energy at which ε₁ rises through zero with an ε₂ under 2, or under 5 if that zero is sharp. The strongest peak of energy loss can lie far higher. Over 8 eV ε₁ often grazes zero, so the plasmon can be many eV wide, and another zero could have counted. Its energy hasn't been tested against measurement."], "structure": {"cell": {"a": 5.352, "c": 26.501}, "sites": [["La", "3a", 0, 0, 0], ["La", "6c", 0, 0, 0.1384], ["Rh", "18h", 0.164, 0.836, 0.4136], ["Ir", "3b", 0, 0, 0.5], ["Ir", "6c", 0, 0, 0.3315]], "relaxed_in": "r²SCAN", "starting_structure": "a calculated one from the Alexandria database"}, "values": {"unscreened_plasma_energy_of_free_electrons_eV": 3.17, "least_unscreened_plasma_energy_over_polarisations_eV": 3.03, "polarisation_of_plasmon_and_onset": "none, as they are those of the mean ε", "lowest_plasmon_eV": 10.28, "interband_onset_eV": null, "reflectance_percent": {"450 nm": 58, "550 nm": 61, "633 nm": 65, "650 nm": 66}, "permittivity_at_633_nm": {"ε1": -8.6, "ε2": 28}, "interband_ε2": {"0.5 eV": 105, "0.75 eV": 68, "1 eV": 48, "1.25 eV": 48, "1.5 eV": 43, "2 eV": 26, "3 eV": 18, "5 eV": 9.4}, "plasmonic_quality_−ε1/ε2_at_633_nm": 0.31, "colour_CIELAB": {"L*": 83, "a*": 1, "b*": 3, "C*": 3}, "sunlight_absorbed_by_an_opaque_piece_percent": 35, "daylight_through_a_10_nm_film_percent": 17, "width_of_hyperbolic_range_eV": 0.0, "absorption_of_a_small_sphere_in_water_um2_per_um3": {"400 to 700 nm": 12, "700 to 1350 nm": 3.2}, "mean_interband_ε2_from_800_to_2500_nm": 57}, "ground_state": {"method": "r²SCAN", "program": "dft", "energy_above_hull_meV_per_atom": 50, "magnetic_order": "none"}, "notes_on_the_results": {"notes": ["The free electrons' plasma energy is 3.17 eV (3.2 across c and 3.0 along c). The mean ε₁ first rises through zero at 1.00 eV, but with an ε₂ of 49 that is too damped to count as a plasmon. The lowest zero that is sharp, or has little loss, is the plasmon at 10.28 eV.", "The mean ε₂ of the transitions between bands is already over 1 at 0.3 eV, the lowest energy that is looked at, so no onset is given. A clear window, in which it stays under 1 just above the plasmon, is looked for only where the plasmon lies under 5 eV.", "At 633 nm, depending on the polarisation, it reflects 63% across c and 68% along c, a contrast of 6 points by the unrounded values.", "The absorption of a small sphere of it in water has no strong, clear peak between 0.5 and 5 eV, but rises to 57 μm² per μm³ by 5 eV. The sphere's plasmon needs ε₁ near −3.5 and a small ε₂.", "From 1.20 eV to 1.48 eV, ε₁ is negative for one polarisation and positive for another. But to count as hyperbolic it has to be larger in size than ε₂ in both, and no such range is 0.05 eV wide. Within that stretch it comes nearest at 1.32 eV, where ε is −3.4 + 43i across c and 4.1 + 53i along c."]}, "run_times": {"this_property": ["r²SCAN single point with independent-particle optics (12 atoms, 256 k-points, 241 bands, k·p interpolation between the k-points): 4.1 min on 4 vCPUs (Intel Xeon)."]}}